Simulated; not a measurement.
{"formula": "Er2CdS4", "space_group": "Fd-3m", "property": "elastic stiffness", "method": {"name": "r²SCAN, from the stresses under strains of about 1% with the atoms relaxed, at 0 K", "program": "our DFT code", "known_error": "In our tests of r²SCAN on semiconductors and insulators without moments, the bulk modulus was typically 6% from the measured one (167 crystals), and the shear modulus 4%, mostly too high (57)."}, "notes": ["The constants are the independent ones, in Voigt's notation.", "The first three moduli are a polycrystal's, as Hill's means of Reuss's and Voigt's bounds, and they give the sound speeds and the Debye temperature. The hydrostatic bulk modulus is a single crystal's, in the limit of zero pressure. The minimum conductivity is Cahill's estimate of what vibrations alone would carry in the same solid fully disordered, at high temperature, and isn't the crystal's.", "An elastically stable crystal can still have unstable vibrations.", "With 4f held in the core, any softening from those electrons' order or their response to a strain is left out. In our tests on 19 such crystals of trivalent lanthanides, eight of them elements, the bulk modulus was typically 4% from the measured one.", "The remaining notes are on the crystal's structure and ground state.", "Er is calculated as trivalent, with its 4f electrons held in the core, so their moment and levels are left out. Its PAW file is pslibrary's, regenerated with an added f projector that was set by agreement with VASP.", "The gap in r²SCAN is typically 20 to 30% too narrow, by our tests."], "caution": "The crystal's structure or ground state is in some doubt; see the notes after the results.", "structure": {"origin_choice": 2, "cell": {"a": 11.155}, "sites": [["Er", "16c", 0, 0, 0], ["Cd", "8b", 0.375, 0.375, 0.375], ["S", "32e", 0.2425, 0.2425, 0.2425]], "relaxed_in": "r²SCAN", "starting_structure": "a measured one from the Crystallography Open Database"}, "values": {"bulk_modulus_GPa": 70.7, "shear_modulus_GPa": 25.2, "young_modulus_GPa": 67.7, "poisson_ratio": 0.34, "elastically_stable": true, "elastic_constants_GPa": {"C11": 93.7, "C12": 59.3, "C44": 32.6}, "density_g_per_cm3": 5.51, "hydrostatic_bulk_modulus_GPa": 70.7, "bulk_modulus_bounds_GPa": [70.7, 70.7], "shear_modulus_bounds_GPa": [24.1, 26.4], "universal_anisotropy_index": 0.5, "bulk_over_shear_modulus": 2.8, "young_moduli_along_x_y_z_GPa": [47.7, 47.7, 47.7], "linear_compressibilities_along_x_y_z_per_TPa": [4.71, 4.71, 4.71], "longitudinal_sound_speed_km_per_s": 4.35, "transverse_sound_speed_km_per_s": 2.14, "mean_sound_speed_km_per_s": 2.4, "debye_temperature_K": 246, "minimum_lattice_thermal_conductivity_W_per_m_K": 0.57}, "measured": ["Measured: density 5.41 g/cm³ (spinel, directly measured density).", "Measured: density 5.47 g/cm³ (spinel, X-ray density).", "Measured: density 5.41 g/cm³ (spinel, experimental)."], "ground_state": {"method": "r²SCAN", "program": "our DFT code", "energy_above_hull_meV_per_atom": 0, "magnetic_order_without_4f_moments": "none"}, "notes_on_the_results": {"notes": ["The remaining notes are on the crystal's structure and ground state.", "Learned potentials relaxed some other structures of this formula and put them higher, and DFT didn't calculate them, so one may still be lower."]}, "run_times": {"this_property": ["Our DFT code, r²SCAN relaxation in a fixed cell for the elastic constants, 2 runs (14 atoms, 4×4×4 k-mesh, 3 steps): 13 to 14 s each on 16 vCPUs (AMD EPYC).", "Our DFT code, r²SCAN relaxation in a fixed cell for the elastic constants (14 atoms, 4×4×4 k-mesh, 1 step): 11 s on 4 vCPUs (AMD EPYC).", "Together these used 7.9 vCPU-minutes."]}}